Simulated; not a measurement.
{"formula": "Pb2O(SeO4)", "space_group": "C2/m", "property": "Seebeck coefficient against doping and temperature", "of": {"carriers": "electrons"}, "method": {"name": "Boltzmann equation at a constant relaxation time, on r²SCAN's bands with spin–orbit coupling", "program": "The DFT code and BoltzTraP2 26.3.1", "known_error": "In our only tests with gaps over 1 eV in r²SCAN, on three oxides and TiCoSb, whose gaps reach 2.2 eV, it fell short of all 14 measured coefficients, typically by a third."}, "notes": ["BoltzTraP2 interpolated the bands from 284 k-points that symmetry leaves distinct, and misses further points near the edges by about 1 meV.", "Each mass is that of one parabolic band with as many electrons and the same conductivity or Seebeck coefficient.", "The values without an axis are for grains of all orientations side by side. In so low a symmetry the axes are the conductivity's principal ones, which are found anew at each doping and temperature.", "While one sign of carrier conducts, the coefficient depends on how the relaxation time changes with energy, and not on its length. The second set of values has scattering in proportion to the density of states, which in doped crystals missed measurements by more, nearly always falling short, and sometimes had the wrong sign.", "The highest power factor is sought among the dopings of 10¹⁷ to 10²¹ per cm³ that give the coefficient the carriers' own sign, and leave the Fermi level within 0.5 eV of the gap.", "Doping only moves the Fermi level in the static crystal's bands, which is crude at 10²¹ per cm³. Phonon drag and polarons are left out, and whether the crystal can be so doped or so heated isn't calculated.", "The remaining notes are on the crystal's structure and ground state.", "The gap in r²SCAN is typically 20 to 30% too narrow, by our tests."], "structure": {"cell": {"a": 14.093, "b": 5.75, "c": 7.21, "beta": 114.62}, "sites": [["Pb", "4i", 0.0186, 0, 0.2633], ["Pb", "4i", 0.3579, 0, 0.8894], ["Se", "4i", 0.3325, 0, 0.3405], ["O", "4g", 0, 0.2465, 0], ["O", "4i", 0.2091, 0, 0.3058], ["O", "4i", 0.4092, 0, 0.5871], ["O", "8j", 0.1458, 0.2686, 0.7718]], "relaxed_in": "r²SCAN", "starting_structure": "a calculated one from the Open Quantum Materials Database"}, "values": {"net_doping_per_cm3": [1e+18, 1e+19, 1e+20, 1e+21], "seebeck_coefficient_microvolt_per_K": {"300 K": [-488, -291, -114, -28], "600 K": [-571, -374, -184, -54], "900 K": [-622, -424, -232, -79]}, "seebeck_coefficient_with_scattering_by_density_of_states_microvolt_per_K": {"300 K": [-452, -257, -83, -9], "600 K": [-530, -332, -145, -18], "900 K": [-576, -378, -186, -29]}, "seebeck_coefficient_by_axis_microvolt_per_K": {"best conducting": {"300 K": [-486, -290, -113, -29], "600 K": [-570, -373, -184, -58], "900 K": [-623, -426, -233, -85]}, "second": {"300 K": [-487, -290, -114, -24], "600 K": [-571, -373, -184, -46], "900 K": [-620, -422, -228, -67]}, "third": {"300 K": [-507, -309, -121, -39], "600 K": [-580, -382, -187, -66], "900 K": [-629, -431, -236, -90]}}, "conductivity_over_relaxation_time_1e18_per_ohm_m_s": {"300 K": [0.046, 0.46, 4.5, 37], "600 K": [0.044, 0.44, 4.3, 36], "900 K": [0.042, 0.42, 4.1, 34]}, "conductivity_over_relaxation_time_by_axis_1e18_per_ohm_m_s": {"best conducting": {"300 K": [0.077, 0.76, 7.4, 61], "600 K": [0.073, 0.73, 7.1, 61], "900 K": [0.069, 0.69, 6.8, 59]}, "second": {"300 K": [0.054, 0.54, 5.3, 42], "600 K": [0.052, 0.52, 5.1, 40], "900 K": [0.049, 0.49, 4.8, 38]}, "third": {"300 K": [0.0072, 0.073, 0.8, 6.8], "600 K": [0.0077, 0.077, 0.77, 6.7], "900 K": [0.0076, 0.076, 0.75, 6.5]}}, "fermi_level_above_the_conduction_band_bottom_eV": {"300 K": [-0.09, -0.02, 0.07, 0.36], "600 K": [-0.22, -0.1, 0.04, 0.35], "900 K": [-0.38, -0.2, 0.0, 0.33]}, "conductivity_mass_in_electron_masses": {"300 K": [0.61, 0.61, 0.63, 0.77], "600 K": [0.64, 0.64, 0.65, 0.79], "900 K": [0.67, 0.67, 0.69, 0.82]}, "seebeck_mass_in_electron_masses": {"300 K": [0.96, 0.95, 0.91, 0.92], "600 K": [0.91, 0.91, 0.9, 0.91], "900 K": [0.9, 0.9, 0.9, 0.91]}, "highest_power_factor_over_relaxation_time_1e10_W_per_m_K2_s": {"300 K": 6.0, "600 K": 15, "900 K": 26}, "doping_at_that_power_factor_per_cm3": {"300 K": 7e+19, "600 K": 2e+20, "900 K": 3e+20}, "seebeck_coefficient_at_that_power_factor_microvolt_per_K": {"300 K": -142, "600 K": -145, "900 K": -148}, "gap_of_these_bands_eV": 2.89}, "ground_state": {"method": "r²SCAN", "program": "dft", "energy_above_hull_meV_per_atom": 0, "magnetic_order": "none"}, "notes_on_the_results": {"notes": ["The bands have a gap of 2.89 eV, against a gap of 2.94 eV without spin–orbit coupling.", "Within 0.3 eV of their bottom, the conduction bands have minima at the zone-boundary point k = (1, 0, −0.5) (one valley) and at the zone-boundary point k = (1, 0, −0.5) (one valley, 0.27 eV higher). Here k is in the reciprocal axes of the conventional cell. Valleys with a barrier of under 15 meV between them count as one."]}, "run_times": {"this_property": ["r²SCAN+SOC single point with band energies (16 atoms, 48 k-points, bands at 44 k-points): 45 s on 4 vCPUs (Intel Xeon 6975P-C).", "r²SCAN+SOC single point with band energies, 2 runs (16 atoms, 48 k-points): 41 s (bands at 99 k-points) and 66 s (bands at 181 k-points) on 16 vCPUs (AMD EPYC).", "BoltzTraP2, band interpolation and Boltzmann transport (16 atoms, 9 bands, 284 irreducible k-points): 5 s on 4 vCPUs (Intel Xeon).", "BoltzTraP2, band interpolation and search for valleys (16 atoms, 9 bands, 284 irreducible k-points): 3 s on 4 vCPUs (AMD EPYC).", "Together these used 32 vCPU-minutes."]}}